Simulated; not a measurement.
{"formula": "Ba2BiScO5", "space_group": "Cmc2_1", "property": "spin–orbit splittings at the band edges", "method": {"name": "r²SCAN with spin–orbit coupling", "program": "dft", "known_error": "In our tests on 11 semiconductors with no atom heavier than tellurium, r²SCAN's split-off energies were typically 5% under the measured ones (in Carrier and Wei, arXiv:cond-mat/0403409), while its gaps are usually too narrow, and its spin splittings have had only one test against measurement (Sakano et al., arXiv:1205.3005)."}, "notes": ["The bands, and so the gap, were made self-consistent with spin–orbit coupling, with no atom moved.", "Coordinates of k are in the reciprocal axes of the conventional cell.", "The remaining notes are on the crystal's structure and ground state.", "With spin–orbit coupling a gap in r²SCAN is usually too narrow, so it needn't be nearer the real one than the gap without."], "structure": {"cell": {"a": 3.636, "b": 15.029, "c": 11.19}, "sites": [["Ba", "4a", 0, 0.1057, 0], ["Ba", "4a", 0, 0.1351, 0.3874], ["Bi", "4a", 0, 0.2118, 0.6801], ["Sc", "4a", 0, 0.4712, 0.2291], ["O", "4a", 0, 0.0655, 0.6557], ["O", "4a", 0, 0.286, 0.0397], ["O", "4a", 0, 0.3293, 0.3048], ["O", "4a", 0, 0.3995, 0.6796], ["O", "4a", 0, 0.4932, 0.8986]], "relaxed_in": "r²SCAN", "starting_structure": "a calculated one from the Alexandria database"}, "values": {"r²SCAN_gap_without_the_coupling_eV": 2.41, "r²SCAN_gap_with_the_coupling_eV": 2.14, "valence_top_at": "near k = (0.46, 0.63, 0)", "conduction_bottom_at": "near k = (0, 0.17, 0.25)", "valence_spin_splitting_meV": 7, "valence_spin_splitting_coefficient_α_eV_Å": 0.05, "conduction_spin_splitting_meV": 24, "conduction_spin_splitting_coefficient_α_eV_Å": 0.16}, "ground_state": {"method": "r²SCAN", "program": "dft", "energy_above_hull_meV_per_atom": 99, "magnetic_order": "none"}, "notes_on_the_results": {"notes": ["Without the coupling, neither edge is a threefold level that lies clear of the other bands, so no split-off energy is given.", "Spins at the valence edge: the band's two branches lie 6.6 meV apart. The edge lies 0.089 Å⁻¹ from the zone-boundary point k = (0.5, 0.5, 0), where time reversal makes them meet, and 3.8 meV higher than the band there. Near that point they part by 2αk, with a linear coefficient α of 0.05 eV Å roughly along [1 0 0] and under 0.05 across it. The spins point towards the point or away from it, in a radial pattern, one way where k lies roughly along [3 −1 0] and the other way where it lies across that. Their component along any one axis makes up at most 84% of their squared length, with each direction of k weighted by its splitting squared. The points that are equivalent to it, or nearly, have other axes, and over them all the share is 76%. Rashba's pattern makes up 15% of the spins' squared length, with the same weights.", "Spins at the conduction edge: the band's two branches lie 24 meV apart. The edge lies 0.157 Å⁻¹ from Γ, where time reversal makes them meet, and 7.9 meV lower than the band there. Near Γ they part by 2αk, with a linear coefficient α of 0.16 eV Å along [0 1 0], 0.08 along [1 0 0], and next to nothing at right angles to both. The edge's offset is partly in a direction with less splitting, and parts the levels only as 0.070 Å⁻¹ would at the largest α. The spins circle round the point at right angles to k, in Rashba's pattern. Their component along any one axis makes up at most 81% of their squared length, with each direction of k weighted by its splitting squared. Rashba's pattern makes up 89% of the spins' squared length, with the same weights.", "The remaining notes are on the crystal's structure and ground state.", "Without spin–orbit coupling, a wide gap in r²SCAN of an oxide of Bi is typically within about 10% of the measured edge of absorption."]}, "run_times": {"this_property": ["r²SCAN+SOC single point with band energies (18 atoms, 40 k-points, with a search for the band edges over many further k-points): 70 s on 16 vCPUs (AMD EPYC)."]}}